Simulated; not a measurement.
{"formula": "AlGeI", "space_group": "Cmcm", "property": "orbital make-up of the electronic states", "method": {"name": "r²SCAN+rVV10, with Löwdin's projections of the states", "program": "our DFT code", "known_error": "In our tests on 61 crystals, our DFT code and VASP agreed within 0.05 eV on a centre and 1 point on a share nine times in ten, but another choice of orbitals often changes a share by 10 to 60% of itself, and typically moves a centre by 0.1 eV, or by 0.3 for an early metal's d and 0.7 for a metal's p."}, "notes": ["Our DFT code projects the states on free atoms' orbitals, made orthogonal by Löwdin's method, and our own script averages over energy, so counts and shares are approximate.", "A shell's centre is the mean energy of the middle 80% of its filled states, over all its element's atoms, and its marks are the means around their 10% and 90% points. Its count includes its share of the bonds, so a formally empty shell has one too.", "Energies are from the valence-band top, and states are counted down to −17 eV. A shell may have gaps between its marks, so its centre is a mean and needn't be a level. Weight in a distant band can pull a mark far out, and the centre too.", "The shares of the highest filled and the lowest empty state are means over any states that are degenerate with them. Those within 0.3 eV can differ, since a flatter band nearby can outweigh that state.", "The rest of the states lies in shells that aren't named, such as most elements' outer s, or in no orbital, as between the atoms.", "These states are calculated without spin–orbit coupling, which would split I 5p."], "caution": "The crystal's structure or ground state is in some doubt; see the notes after the results.", "values": {"filled_shells": {"Al 3p": {"electrons_per_atom": 1.7, "centre_eV": null, "lower_mark_eV": null, "upper_mark_eV": -1.5}, "Ge 4s": {"electrons_per_atom": 1.3, "centre_eV": -8.99, "lower_mark_eV": -11.0, "upper_mark_eV": -5.4}, "Ge 4p": {"electrons_per_atom": 2.9, "centre_eV": -3.02, "lower_mark_eV": -7.4, "upper_mark_eV": -1.3}, "I 5p": {"electrons_per_atom": 5.2, "centre_eV": -4.12, "lower_mark_eV": -6.1, "upper_mark_eV": -2.5}}, "shares_within_0.3_eV_of_the_valence_band_top_percent": {"Ge 4p": 47, "Al 3p": 37, "I 5p": 11, "the rest": 4}, "shares_within_0.3_eV_of_the_conduction_band_bottom_percent": {"Al 3p": 42, "Ge 4s": 24, "Ge 4p": 12, "I 5p": 2, "the rest": 20}, "shares_of_the_highest_filled_state_percent": {"Ge 4p": 47, "Al 3p": 38, "I 5p": 13, "the rest": 2}, "shares_of_the_lowest_empty_state_percent": {"Al 3p": 47, "Ge 4s": 24, "Ge 4p": 10, "the rest": 18}}, "structure": {"cell": {"a": 4.281, "b": 21.168, "c": 4}, "sites": [["Al", "4c", 0, 0.0912, 0.25], ["Ge", "4c", 0, 0.5347, 0.25], ["I", "4c", 0, 0.8222, 0.25]], "relaxed_in": "r²SCAN+rVV10", "starting_structure": "a calculated one from the Alexandria database"}, "ground_state": {"method": "r²SCAN+rVV10", "program": "our DFT code", "energy_above_hull_meV_per_atom": 24, "magnetic_order": "none"}, "notes_on_the_results": {"notes": ["Part of Al 3p lies far down, among the s bands, which pull its lower mark down to −13.0 eV, and can pull its centre too, which comes out at −5.24 eV, so neither is given as a value.", "The remaining notes are on the crystal's structure and ground state.", "The crystal's relaxation began in space group P-1 with 6 atoms in the primitive cell, and ended within 0.03 Å of the higher symmetry of space group Cmcm.", "At its size, the gap in r²SCAN+rVV10 is typically 20 to 40% too narrow, by our tests, and can be under half the real one."]}, "run_times": {"this_property": ["Our DFT code, r²SCAN+rVV10 single point with density of states (6 atoms, 168 k-points, 1,092-point k-mesh for the density of states): 8 s on 16 vCPUs (AMD EPYC)."]}}